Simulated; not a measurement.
{"formula": "BaCa2S3", "space_group": "P-3m1", "property": "refractive index and optical absorption", "method": {"name": "r²SCAN+rVV10 by independent particles, moved to HSE06's gap, without excitons, local fields, phonons or spin–orbit coupling", "program": "dft", "known_error": "In our tests on 54 crystals with direct gaps over 1.2 eV, it missed the refractive index measured below the gap by 3% on average, while Abbe numbers were about a quarter too high, and absorption near the edge was often only half the measured."}, "notes": ["The onsets share the error of HSE06's gap. In our tests on 150 semiconductors to which it gave 1 to 4 eV, HSE06 missed the measured gap by 0.3 eV on average, and was up to about 1 eV too narrow in ionic ones.", "The remaining notes are on the crystal's structure and ground state.", "The gap in r²SCAN+rVV10 is typically 20 to 30% too narrow, by our tests."], "structure": {"cell": {"a": 4.168, "c": 10.311}, "sites": [["Ba", "1a", 0, 0, 0], ["Ca", "2d", "1/3", "2/3", 0.3456], ["S", "1b", 0, 0, 0.5], ["S", "2d", "1/3", "2/3", 0.8081]], "relaxed_in": "r²SCAN+rVV10", "starting_structure": "a calculated one from the Open Quantum Materials Database"}, "values": {"refractive_index_at_long_wavelengths": 2.14, "electronic_permittivity": 4.59, "refractive_index_at_589_nm": 2.23, "refractive_index_at_589_nm_by_polarisation": {"across c": 2.23, "along c": 2.25}, "birefringence_at_long_wavelengths": 0.014, "birefringence_at_589_nm": 0.02, "abbe_number": 17, "onset_of_direct_absorption_at_1_per_μm_eV": 3.61, "onset_above_band_gap_eV": 0.61, "onset_of_direct_absorption_at_10_per_μm_eV": 3.79, "direct_absorption_at_589_nm_per_μm": 0, "efficiency_of_an_ideal_solar_cell_0.5_μm_thick_by_direct_absorption_percent": 0.7}, "ground_state": {"method": "r²SCAN+rVV10", "program": "dft", "energy_above_hull_meV_per_atom": 46, "magnetic_order": "none"}, "notes_on_the_results": {"notes": ["Every transition is moved up by 0.66 eV, which makes the least direct gap 3.60 eV, as in HSE06. The band gap in HSE06 is 3.00 eV, and without phonons nothing is absorbed between the two.", "The transition across r²SCAN+rVV10's least direct gap, at M, is allowed: its Kane energy 2|p|²/m is 1.41 eV, as a mean over polarisations (0.68 across c and 2.9 along c). Another strong transition lies only 0.07 eV higher, and isn't counted.", "The polarisations' onsets lie close together: their spread, from where one reaches 1 per μm to where all do, is 0.03 eV.", "Up to 11 eV, the mean ε₂, smoothed by 0.1 eV, has peaks of 2.9 at 4.6 eV and 7.8 at 7.5 eV.", "Sunlight (AM1.5G) offers 1.9 mA/cm² above the band gap of 3.00 eV, of which a film 500 nm thick on a mirror, with no reflection at its front, absorbs 0.3 by direct transitions. With only the radiative loss of a perfect absorber with that gap, a film's efficiency would be 0.7%. With so indirect a gap a real film also absorbs with a phonon's help, as silicon does, and could be far more efficient."]}, "run_times": {"this_property": ["HSE06 single point (6 atoms, 72 k-points): 8 s on 16 vCPUs (AMD EPYC).", "r²SCAN+rVV10 single point with independent-particle optics (6 atoms, 144 k-points, 68 bands, k·p interpolation between the k-points): 23 s on 4 vCPUs (AMD EPYC).", "r²SCAN+rVV10 single point with independent-particle optics (6 atoms, 144 k-points, 1 k-point for the optics, 28 empty bands): 12 s on 4 vCPUs (AMD EPYC).", "Together these used 4.5 vCPU-minutes."]}}